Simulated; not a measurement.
{"formula": "V3Ir2Pt", "space_group": "P4/mmm", "property": "surface energy and work function", "of": {"face": "(1 0 0)", "terminations": ["Ir2Pt, with 3 V at 1.36 Å beneath it as cut", "3 V, with Ir2Pt at 1.36 Å beneath it as cut"]}, "method": {"name": "r²SCAN on a slab", "program": "dft", "known_error": "In our r²SCAN tests on four faces of Fe and Ni, work functions were 0.25 to 1.0 eV too low, and Fe's mean surface energy matched measurement; other magnets' are untested."}, "notes": ["The slab was started in the crystal's magnetic order, and no other was tried at the face.", "The surface stress is rough: in our test on one face of a metal, it went from 0.8 to 1.9 N/m with the mesh and the thickness.", "The moments are sizes, for each element's outermost atoms, however deep those lie. Each is within a sphere whose radius is about 0.4 of its atom's shortest bond, so a change in that bond at the face changes the value by that alone.", "The slab's two sides differ, so its energy and stress are their means, and any pair of numbers is in the order of the terminations.", "The slab is bare and stoichiometric. A learned potential (PET-OMat) chose its cut and starting positions, from which r²SCAN relaxed it, with its middle held. A reconstruction may have been missed, and no other thickness was tried.", "The values leave out spin–orbit coupling."], "caution": "The crystal's structure or ground state is in some doubt; see the notes after the results.", "values": {"mean_surface_energy_J_per_m2": 2.83, "work_function_eV": [4.53, 3.79], "mean_tensile_surface_stress_averaged_over_directions_N_per_m": 0.8, "outer_atoms_move_out_from_slab_middle_A": [{"Pt": -0.04, "Ir": -0.09}, {"V": -0.22}], "moment_within_spheres_of_topmost_atoms_μB": [{"V": {"least": 0.83, "greatest": 1.31}}, {"V": {"least": 0.79, "greatest": 1.3}}], "their_moment_within_spheres_in_the_crystal_μB": [{"V": {"least": 0.1, "greatest": 0.6}}, {"V": {"least": 0.1, "greatest": 0.6}}]}, "structure": {"cell": {"a": 2.727, "c": 11.166}, "sites": [["V", "1a", 0, 0, 0], ["V", "2g", 0, 0, 0.3263], ["Ir", "2h", 0.5, 0.5, 0.1637], ["Pt", "1d", 0.5, 0.5, 0.5]], "relaxed_in": "r²SCAN", "starting_structure": "a calculated one from the Alexandria database", "slab": {"atoms": 48, "thickness_A": 10.9, "surface_cell": {"a": 5.45, "b": 11.49, "gamma": 103.7}}}, "ground_state": {"method": "r²SCAN", "program": "dft", "energy_above_hull_meV_per_atom": 46, "magnetic_order": "antiferromagnetic"}, "notes_on_the_results": {"notes": ["The cut breaks 26.3 V–Ir (2.65 to 2.66 Å), 13.1 V–Pt (2.73 Å), 9.9 V–V (2.73 Å), 6.6 Ir–Ir (2.73 Å) and 3.3 Pt–Pt (2.73 Å) bonds per nm², for the two new faces together.", "The remaining notes are on the crystal's structure and ground state.", "DFT often gives a metal weak moments that the real one lacks, so this one's may not be real."]}, "run_times": {"this_property": ["The learned potential PET-OMat, first guess at the structure, which DFT may not use (12 atoms): 9 s on 4 vCPUs (AMD EPYC).", "The learned potential PET-OMat, screening and relaxations of candidate slabs, 3 runs (at most 96 atoms): from 23 s (1 face) to 1.9 min (11 faces) on 16 vCPUs, summing to 2.9 min.", "r²SCAN relaxation in a fixed cell, 4 runs (spin-polarised, cell with vacuum): from 28 s (24 atoms, 49 k-points, 5 steps) to 21 min (60 atoms, 21 k-points, 16 steps) on 16 vCPUs, summing to 31 min.", "r²SCAN single point, 8 runs (spin-polarised): from 40 s (12 atoms, 1,350 k-points) to 13 min (48 atoms, 50 k-points, cell with vacuum) on 16 vCPUs, summing to 30 min.", "Together these used 17 vCPU-hours.", "These runs were for 4 cuts of its faces together."]}}